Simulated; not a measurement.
{"formula": "Ba5As2O2", "space_group": "Ima2", "property": "electronic permittivity and Born charges", "method": {"name": "HSE06 perturbation theory, with the ions held, on the structure from r²SCAN+rVV10", "program": "dft", "known_error": "In our tests of HSE06 on 19 crystals without moments, the electronic permittivity was typically 2% from the measured one, and at worst 35% too low."}, "notes": ["The indices and the reflectance, at normal incidence, hold well below the gap and above the vibrations, and the polarisability is by Clausius and Mossotti's relation. A single permittivity is a mean over directions, and the single index and the reflectance follow from the mean electronic permittivity. The principal indices are listed lowest first, and the birefringence is their spread.", "Tensors have x along a and y in the plane of a and b, and a Born tensor is that of the atom at its site's listed position, with a row for each direction of the field. An element's sites are numbered in the structure's order.", "The structure's stability wasn't tested in HSE06.", "The remaining notes are on the crystal's structure and ground state.", "The gap in r²SCAN+rVV10 is typically 20 to 30% too narrow, by our tests."], "caution": "Some of these results are doubtful; see the notes after them.", "values": {"electronic_permittivity": 6.23, "refractive_index": 2.5, "principal_refractive_indices": [2.451, 2.497, 2.538], "birefringence": 0.087, "reflectance_below_the_gap": 0.183, "electronic_polarisability_Å3_per_formula_unit": 43.3, "electronic_permittivity_tensor": [[6.01, 0, 0], [0, 6.44, 0], [0, 0, 6.24]], "born_charges_e": [{"site": "Ba1", "mean": 2.37, "tensor": [[2.79, 0, 0], [0, 2.05, -0.27], [0, -0.27, 2.27]]}, {"site": "Ba2", "mean": 2.48, "tensor": [[1.87, 0.01, 0.02], [0.04, 2.87, 0.05], [0.02, 0.15, 2.69]]}, {"site": "Ba3", "mean": 2.48, "tensor": [[2.65, -0.53, -0.23], [-0.63, 2.44, 0.07], [-0.16, 0.01, 2.36]]}, {"site": "As", "mean": -3.3, "tensor": [[-3.09, -0.05, -0.03], [-0.03, -3.45, 0.01], [-0.07, -0.06, -3.37]]}, {"site": "O1", "mean": -2.84, "tensor": [[-1.96, 0.05, 0], [-0.05, -3.3, 0], [0, 0, -3.26]]}, {"site": "O2", "mean": -2.85, "tensor": [[-3.7, 0, 0], [0, -2.47, 0.15], [0, -0.05, -2.37]]}]}, "structure": {"cell": {"a": 20.949, "b": 7.514, "c": 7.258}, "sites": [["Ba", "4b", 0.25, 0.1224, 0], ["Ba", "8c", 0.0109, 0.2456, 0.1398], ["Ba", "8c", 0.1413, 0.5526, 0.9161], ["As", "8c", 0.1092, 0.5158, 0.3832], ["O", "4a", 0, 0, 0.3949], ["O", "4b", 0.25, 0.0694, 0.3518]], "relaxed_in": "r²SCAN+rVV10", "starting_structure": "a calculated one from the Open Quantum Materials Database"}, "ground_state": {"method": "r²SCAN+rVV10", "program": "dft", "energy_above_hull_meV_per_atom": 21, "magnetic_order": "none"}, "notes_on_the_results": {"notes": ["Where the gap without exact exchange is narrow or closed, as it is here, HSE06's electronic permittivity can be far off."]}, "run_times": {"this_property": ["HSE06 single point (18 atoms, 3×3×3 k-mesh): 33 s on 16 vCPUs (AMD EPYC).", "HSE06 DFPT permittivity and Born charges with their ground state (18 atoms, 3×3×3 k-mesh, further k-points of its own for the field's response): 4.2 min on 32 vCPUs (AMD EPYC).", "Together these used 2.4 vCPU-hours."]}}